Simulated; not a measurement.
{"formula": "C4H12Cl4Se2Te", "space_group": "P2_1/c", "property": "relaxed structure and formation energy", "method": {"name": "r²SCAN+rVV10", "program": "dft", "known_error": "On molecular and organic crystals with hydrogen in our tests, none with a Hubbard U, it put 14 formation energies 0.1 eV per atom below their measured enthalpies, and made volumes 5% too small, on average. Its competing phases and elements may have used any of our builds. Put on one zero, their energies agreed within 0.13 meV per atom in nine of ten, but about one magnetic run in fifty ended in another state."}, "notes": ["The values with spin–orbit coupling rest on a further run, with no atom moved. All the others leave it out.", "The hull is built from a list of measured and predicted phases of these elements, in the same method. Most of those were relaxed by a learned potential and then loosely by DFT, which in a few left the potential's cell as it was.", "The formation energy leaves out zero-point energy, which matters with so much hydrogen.", "The cohesive energy is relative to free atoms, and not to free molecules.", "The groups are judged by their atoms' distances, and leave out bonds to metals.", "A label such as C1 counts that element's sites, in the structure's order.", "Our list of phases has no other structure of this formula, so none was compared.", "With spin–orbit coupling a gap in r²SCAN+rVV10 is usually too narrow, so it needn't be nearer the real one than the gap without."], "caution": "Some of these results are doubtful; see the notes after them.", "values": {"formation_energy_eV_per_atom": -0.316, "energy_above_hull_meV_per_atom": 27, "cohesive_energy_eV_per_atom": 3.45, "band_gap_eV": 1.9, "gap_is_direct": false, "least_direct_gap_eV": 1.95, "density_g_per_cm3": 2.51, "volume_Å3_per_atom": 14.0, "magnetic_order": "none", "formation_energy_with_spin_orbit_eV_per_atom": -0.313, "band_gap_with_spin_orbit_eV": 1.75, "least_direct_gap_with_spin_orbit_eV": 1.75, "covalent_groups_of_non_metals_per_formula_unit": {"C2H6Se": 2, "TeCl4": 1}, "dimensions_of_bonding": 0, "is_polar": false, "nearest_neighbours_Å": {"C–H": 1.09, "C–Se": 1.94, "Te–Cl": 2.53}, "neighbours": {"C1 and C2": "3 H at 1.09 Å and 1 Se at 1.94 to 1.95 Å", "H1, H2, H3, H4, H5 and H6": "1 C at 1.09 Å", "Te": "4 Cl at 2.53 Å and 2 Se at 2.91 Å [TeCl₄Se₂ octahedron]", "Se": "2 C at 1.94 and 1.95 Å (97° apart) and 1 Te at 2.91 Å", "Cl1 and Cl2": "1 Te at 2.53 Å"}, "lowest_mixture_of_other_formulas": [{"formula": "CH4", "space_group": "I-43m", "share_of_atoms": 0.652, "formation_energy_eV_per_atom": -0.258, "structure_is_from": "the Materials Project"}, {"formula": "TeCl4", "space_group": "C2/c", "share_of_atoms": 0.217, "formation_energy_eV_per_atom": -0.803, "structure_is_from": "the Materials Project"}, {"formula": "Se", "share_of_atoms": 0.087}, {"formula": "C", "share_of_atoms": 0.043}], "energy_above_that_mixture_meV_per_atom": 27}, "measured": ["Measured at 100 K: a = 6.487 Å, b = 12.872 Å, c = 8.729 Å and β = 116.65° (Hector et al., Dalton Transactions, 2012; COD 7020209). The relaxed volume is 1.1% smaller. In the measured cell, the relaxed fractional coordinates put every atom but H within 0.13 Å of its measured place, and every H within 0.21 Å. A measured place of H is often rough, above all where it was found with X-rays, which hardly see H and put it too near the atom that it is bonded to.", "Measured: volume 14.16 Å³/atom (100 K, diffraction)."], "structure": {"cell": {"a": 6.375, "b": 13.092, "c": 8.559, "beta": 115.63}, "sites": [["C", "4e", 0.1262, 0.231, 0.635], ["C", "4e", 0.4712, 0.1287, 0.372], ["H", "4e", 0.0092, 0.2356, 0.1834], ["H", "4e", 0.0289, 0.2024, 0.5039], ["H", "4e", 0.2327, 0.1705, 0.7191], ["H", "4e", 0.33, 0.1108, 0.4066], ["H", "4e", 0.4163, 0.5631, 0.1095], ["H", "4e", 0.4293, 0.6948, 0.0574], ["Te", "2a", 0, 0, 0], ["Se", "4e", 0.3392, 0.1644, 0.1276], ["Cl", "4e", 0.1167, 0.536, 0.2575], ["Cl", "4e", 0.2989, 0.6266, 0.6931]], "relaxed_in": "r²SCAN+rVV10", "before_relaxation": {"source": "a measured one from the Crystallography Open Database", "space_group": "P2_1/c", "cell": {"a": 6.487, "b": 12.872, "c": 8.729, "beta": 116.65}, "sites": [["C", "4e", 0.1324, 0.227, 0.6316], ["C", "4e", 0.4744, 0.1284, 0.366], ["H", "4e", 0.0299, 0.2445, 0.1762], ["H", "4e", 0.0401, 0.1999, 0.5158], ["H", "4e", 0.2251, 0.1708, 0.7066], ["H", "4e", 0.3532, 0.1099, 0.399], ["H", "4e", 0.4214, 0.5691, 0.1131], ["H", "4e", 0.4382, 0.688, 0.066], ["Te", "2a", 0, 0, 0], ["Se", "4e", 0.3351, 0.1642, 0.1244], ["Cl", "4e", 0.1208, 0.5411, 0.2704], ["Cl", "4e", 0.2886, 0.6276, 0.6982]]}}, "notes_on_the_results": {"notes": ["DFT reaches this structure both by itself and after a learned potential has taken the relaxation's first steps. No distortion of lower symmetry was looked for, except any that an order of spins or orbitals brings, so the crystal may be unstable against one.", "The strongest bonds, judged by their lengths, form separate C₄H₁₂TeSe₂Cl₄ groups, and the shortest contact between those is H–H at 2.68 Å. Between atoms other than H it is C–Cl at 3.36 Å.", "The formation energy is relative to graphite, H₂ molecules, trigonal Te, trigonal Se and Cl₂ molecules.", "The relaxed crystal is itself among the listed phases, and the Materials Project or the COD lists a sample in its space group.", "No moments survive from a start with parallel spins.", "The band gap is indirect, from the zone-boundary point k = (0.5, 0, 0) to Γ. The least direct gap lies at the zone-boundary point k = (0.5, 0, 0). Here k is in the reciprocal axes of the conventional cell.", "In our tests on crystals of molecules, so narrow a gap in r²SCAN+rVV10 was typically 25 to 40% narrower than HSE06's, which may itself be too narrow."]}, "run_times": {"relaxation_and_ground_state": ["The learned potential PET-MAD, first guess at the structure, which DFT may not use (46 atoms): 33 s on 4 vCPUs (AMD EPYC).", "r²SCAN+rVV10 single point, 3 runs (46 atoms): from 5 s (12 k-points) to 8 s (20 k-points, spin-polarised) on 16 vCPUs (AMD EPYC), summing to 20 s.", "r²SCAN+rVV10 relaxation, 5 runs (46 atoms): from 13 s (12 k-points, 7 steps) to 29 s (12 k-points, 12 steps) on 16 vCPUs, summing to 1.8 min.", "r²SCAN+rVV10 single point with band energies, 3 runs (46 atoms, 20 k-points): from 15 s (bands at 69 k-points) to 22 s (bands at 33 k-points) on 16 vCPUs, summing to 54 s.", "r²SCAN+rVV10+SOC single point with band energies, 2 runs (46 atoms, 12 k-points): 15 s (bands at 11 k-points) and 19 s (with a search for the band edges over many further k-points) on 16 vCPUs (AMD EPYC).", "Together these used 59 vCPU-minutes."]}}